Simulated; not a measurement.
{"formula": "V2O3F", "space_group": "Imma", "property": "electric field gradients and quadrupole couplings", "method": {"name": "r²SCAN+U (U = 1 eV on V)", "program": "dft", "known_error": "In our tests on 74 crystals, none a known magnet or with a U, 83 quadrupole couplings lay typically 10% from the measured ones, but small ones can be far off, and in four salts with nearly degenerate d orbitals Fe's Mössbauer splittings were mostly 1.6 to 3 times too large."}, "notes": ["The gradients are for atoms at rest. Vzz is the tensor's principal value of largest size. A coupling is the size of eQVzz/h, for the isotope's tabulated quadrupole moment Q (Stone, IAEA, INDC(NDS)-0833, 2021). A site's number counts its element's sites in the structure's order.", "The gradients are those of the magnetic state, whose order, uneven filling of the orbitals or slight distortion can give a site a gradient or an asymmetry that the structure's symmetry forbids. Where it makes a site's atoms differ, the largest is given. An NQR line leaves out the hyperfine field of that order, which would split it.", "The remaining notes are on the crystal's structure and ground state.", "In our tests on oxides, the gap in r²SCAN with a U missed measured ones by 0.5 eV on average, and was about as often too wide as too narrow.", "r²SCAN+U can choose the wrong magnetic order, or give one to a crystal that really has none."], "caution": "Some of these results are doubtful; see the notes after them.", "values": {"sites": {"V1": {"Vzz_1e21_V_per_m2": 6.11, "asymmetry": 0.37, "Vzz_axis": "at 90° to its shortest bond (to O)", "isotope": "51V", "quadrupole_coupling_size_MHz": 7.68, "highest_NQR_line_MHz": 1.62}, "V2": {"Vzz_1e21_V_per_m2": 12.8, "asymmetry": 0.17, "Vzz_axis": "along c (towards a neighbouring O)", "isotope": "51V", "quadrupole_coupling_size_MHz": 16.1, "highest_NQR_line_MHz": 3.45}, "O1": {"Vzz_1e21_V_per_m2": 2.72, "asymmetry": 0.87, "isotope": "17O", "quadrupole_coupling_size_MHz": 1.68, "highest_NQR_line_MHz": 0.455}, "O2": {"Vzz_1e21_V_per_m2": -1.77, "asymmetry": 0.51, "isotope": "17O", "quadrupole_coupling_size_MHz": 1.1, "highest_NQR_line_MHz": 0.315}, "F": {"Vzz_1e21_V_per_m2": -8.67, "asymmetry": 0.41}}}, "structure": {"cell": {"a": 5.929, "b": 6.29, "c": 6.759}, "sites": [["V", "4c", 0.25, 0.25, 0.25], ["V", "4e", 0, 0.25, 0.7044], ["O", "4e", 0, 0.25, 0.4443], ["O", "8g", 0.25, 0.5566, 0.25], ["F", "4e", 0, 0.25, 0.0477]], "relaxed_in": "r²SCAN+U (U = 1 eV on V)", "starting_structure": "a calculated one from the Materials Project"}, "ground_state": {"method": "r²SCAN+U", "program": "dft", "energy_above_hull_meV_per_atom": 0, "magnetic_order": "ferromagnetic"}, "notes_on_the_results": {"notes": ["By Löwdin's projections, V1's d orbitals hold 3.21 electrons, and dxy + dx²−y² − (dxz + dyz)/2 − dz² is +0.22, with z along the axis of Vzz; V2's d orbitals hold 3.16 electrons, and dxy + dx²−y² − (dxz + dyz)/2 − dz² is +0.56, with z along the axis of Vzz. These counts move charge from anions to cations, so they compare only between sites with like neighbours, and to about 0.03 electron. A positive imbalance makes Vzz more positive, but uneven p orbitals, which aren't counted, often outweigh it.", "Where the asymmetry is near 1, Vzz's sign and axis say little.", "The remaining notes are on the crystal's structure and ground state.", "The gap depends on the magnetic order: on the k-points of the final runs in r²SCAN+U, an order with opposed spins at +1.6 meV per V has a gap about 0.8 eV wider than the given order's.", "The electrons with a U may settle in several states, and this is the lowest that a search found in this cell."]}, "run_times": {"this_property": ["r²SCAN+U single point with electric field gradients (12 atoms, 288 k-points, spin-polarised): 49 s on 4 vCPUs (AMD EPYC).", "r²SCAN+U single point (12 atoms, 288 k-points, spin-polarised): 68 s on 4 vCPUs (AMD EPYC).", "Together these used 7.8 vCPU-minutes."]}}